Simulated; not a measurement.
{"formula": "SrLa2SnO6", "space_group": "R3", "property": "refractive index and optical absorption", "method": {"name": "r²SCAN by independent particles, moved to HSE06's gap, without excitons, local fields, phonons or spin–orbit coupling", "program": "dft", "known_error": "In our tests on 54 crystals with direct gaps over 1.2 eV, it missed the refractive index measured below the gap by 3% on average, while Abbe numbers were about a quarter too high, and absorption near the edge was often only half the measured."}, "notes": ["r²SCAN misplaces the f levels of La, so the transitions from or to them are unreliable.", "The remaining notes are on the crystal's structure and ground state.", "The gap in r²SCAN is typically 20 to 30% too narrow, by our tests."], "structure": {"cell": {"a": 6.012, "c": 15.074}, "sites": [["Sr", "3a", 0, 0, 0], ["La", "3a", 0, 0, 0.23], ["La", "3a", 0, 0, 0.7304], ["Sn", "3a", 0, 0, 0.5096], ["O", "9b", 0.0113, 0.7377, 0.6], ["O", "9b", 0.0568, 0.3443, 0.1094]], "relaxed_in": "r²SCAN", "starting_structure": "a calculated one from the Alexandria database"}, "values": {"refractive_index_at_long_wavelengths": 1.95, "electronic_permittivity": 3.79, "refractive_index_at_589_nm": 1.98, "refractive_index_at_589_nm_by_polarisation": {"across c": 2.0, "along c": 1.95}, "birefringence_at_long_wavelengths": 0.051, "birefringence_at_589_nm": 0.053, "abbe_number": 38, "onset_of_direct_absorption_at_1_per_μm_eV": 5.47, "onset_above_band_gap_eV": 0.38, "onset_of_direct_absorption_at_10_per_μm_eV": 5.87, "direct_absorption_at_589_nm_per_μm": 0, "efficiency_of_an_ideal_solar_cell_0.5_μm_thick_by_direct_absorption_percent": 0.0}, "ground_state": {"method": "r²SCAN", "program": "dft", "energy_above_hull_meV_per_atom": 75, "magnetic_order": "none"}, "notes_on_the_results": {"notes": ["Every transition is moved up by 0.94 eV, which makes the least direct gap 5.45 eV, as in HSE06. The band gap in HSE06 is 5.10 eV, and without phonons nothing is absorbed between the two.", "The transition across r²SCAN's least direct gap, at Γ, is allowed: its Kane energy 2|p|²/m is 1.55 eV, as a mean over polarisations (0.00 across c and 4.7 along c). Another strong transition lies only 0.12 eV higher, and isn't counted.", "Some polarisation reaches 1 per μm at 5.45 eV, and at 5.56 eV all of them do, a spread of 0.11 eV. By axis, it is first reached at 5.56 eV across c and 5.45 eV along c.", "Up to 12 eV, the mean ε₂, smoothed by 0.1 eV, has peaks of 4.9 at 7.1 eV and 5.2 at 9.5 eV.", "The onsets share the error of HSE06's gap. In our tests on crystals other than halides to which it gave 4 to 6 eV, HSE06 missed 14 measured band gaps by 0.4 eV on average, nearly always too narrow, and 28 edges of absorption by as much, either way."]}, "run_times": {"this_property": ["HSE06 single point with band energies (10 atoms, 3×3×3 k-mesh, bands at 4 k-points): 16 s on 16 vCPUs (AMD EPYC).", "r²SCAN single point with independent-particle optics (10 atoms, 5×5×5 k-mesh, 103 bands, k·p interpolation between the k-points): 53 s on 4 vCPUs (AMD EPYC).", "r²SCAN single point with independent-particle optics (10 atoms, 5×5×5 k-mesh, 1 k-point for the optics, 50 empty bands): 17 s on 4 vCPUs (AMD EPYC).", "Together these used 8.9 vCPU-minutes."]}}